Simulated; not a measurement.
{"formula": "C2H7N11", "space_group": "P-1", "property": "electric field gradients and quadrupole couplings", "method": {"name": "r²SCAN+rVV10", "program": "dft", "known_error": "In our tests on 74 crystals, 83 quadrupole couplings of various elements lay typically 10% from the measured ones, and within 25% four times in five, though small ones can be far off."}, "notes": ["The gradients are for atoms at rest. Vzz is the tensor's principal value of largest size. A coupling is the size of eQVzz/h, for the isotope's tabulated quadrupole moment Q (Stone, IAEA, INDC(NDS)-0833, 2021). A site's number counts its element's sites in the structure's order.", "Our tests had no ²H, and no ¹⁴N in a molecule. Where water or a CH₃, NH₃ or NH₄ group turns, a measured coupling is an average, and can be far smaller.", "The remaining notes are on the crystal's structure and ground state.", "In a crystal of molecules, the gap in r²SCAN+rVV10 was typically 35 to 45% narrower than by G₀W₀ in our tests."], "caution": "Some of these results are doubtful; see the notes after them.", "structure": {"cell": {"a": 9.727, "b": 9.523, "c": 9.682, "alpha": 73.39, "beta": 74.93, "gamma": 63.59}, "sites": [["C", "2i", 0.0525, 0.2811, 0.4752], ["C", "2i", 0.1239, 0.8044, 0.7505], ["C", "2i", 0.1993, 0.7064, 0.1267], ["C", "2i", 0.4172, 0.1151, 0.1213], ["H", "2i", 0.0122, 0.9694, 0.3395], ["H", "2i", 0.0263, 0.6518, 0.8789], ["H", "2i", 0.0553, 0.5925, 0.2377], ["H", "2i", 0.113, 0.0867, 0.2288], ["H", "2i", 0.1321, 0.207, 0.9136], ["H", "2i", 0.1409, 0.1398, 0.771], ["H", "2i", 0.119, 0.9372, 0.0125], ["H", "2i", 0.2295, 0.5742, 0.8555], ["H", "2i", 0.2471, 0.935, 0.6295], ["H", "2i", 0.3214, 0.8365, 0.0139], ["H", "2i", 0.3158, 0.4784, 0.2316], ["H", "2i", 0.4308, 0.5856, 0.1345], ["H", "2i", 0.4504, 0.7412, 0.7722], ["H", "2i", 0.4668, 0.6787, 0.6249], ["N", "2i", 0.0104, 0.0745, 0.2765], ["N", "2i", 0.0621, 0.6942, 0.1687], ["N", "2i", 0.0734, 0.172, 0.8662], ["N", "2i", 0.0917, 0.389, 0.3715], ["N", "2i", 0.0952, 0.7177, 0.4713], ["N", "2i", 0.127, 0.6647, 0.8314], ["N", "2i", 0.1754, 0.1596, 0.5288], ["N", "2i", 0.2069, 0.5997, 0.517], ["N", "2i", 0.2119, 0.8389, 0.045], ["N", "2i", 0.2192, 0.2913, 0.0315], ["N", "2i", 0.2472, 0.3292, 0.3616], ["N", "2i", 0.2554, 0.8257, 0.6926], ["N", "2i", 0.2681, 0.1504, 0.125], ["N", "2i", 0.2973, 0.1942, 0.4541], ["N", "2i", 0.3202, 0.5017, 0.548], ["N", "2i", 0.3253, 0.5814, 0.1692], ["N", "2i", 0.3346, 0.3358, 0.9746], ["N", "2i", 0.3982, 0.7021, 0.7218], ["N", "2i", 0.4134, 0.8069, 0.37], ["N", "2i", 0.4627, 0.2259, 0.0299], ["N", "2i", 0.4583, 0.8937, 0.2881], ["N", "2i", 0.4799, 0.0202, 0.7991]], "relaxed_in": "r²SCAN+rVV10", "starting_structure": "a measured one from the Crystallography Open Database"}, "values": {"sites": {"C1": {"Vzz_1e21_V_per_m2": -1.18, "asymmetry": 0.67}, "C2": {"Vzz_1e21_V_per_m2": 2.56, "asymmetry": 0.08}, "C3": {"Vzz_1e21_V_per_m2": 2.6, "asymmetry": 0.1}, "C4": {"Vzz_1e21_V_per_m2": -1.19, "asymmetry": 0.43}, "H1": {"Vzz_1e21_V_per_m2": 3.67, "asymmetry": 0.17, "isotope": "2H", "quadrupole_coupling_size_MHz": 0.254, "highest_NQR_line_MHz": 0.201}, "H2": {"Vzz_1e21_V_per_m2": 3.41, "asymmetry": 0.19, "isotope": "2H", "quadrupole_coupling_size_MHz": 0.235, "highest_NQR_line_MHz": 0.188}, "H3": {"Vzz_1e21_V_per_m2": 2.83, "asymmetry": 0.28, "isotope": "2H", "quadrupole_coupling_size_MHz": 0.196, "highest_NQR_line_MHz": 0.161}, "H4": {"Vzz_1e21_V_per_m2": 2.72, "asymmetry": 0.25, "isotope": "2H", "quadrupole_coupling_size_MHz": 0.188, "highest_NQR_line_MHz": 0.153}, "H5": {"Vzz_1e21_V_per_m2": 3.28, "asymmetry": 0.17, "isotope": "2H", "quadrupole_coupling_size_MHz": 0.226, "highest_NQR_line_MHz": 0.18}, "H6": {"Vzz_1e21_V_per_m2": 3.32, "asymmetry": 0.17, "isotope": "2H", "quadrupole_coupling_size_MHz": 0.229, "highest_NQR_line_MHz": 0.181}, "H7": {"Vzz_1e21_V_per_m2": 3.55, "asymmetry": 0.14, "isotope": "2H", "quadrupole_coupling_size_MHz": 0.245, "highest_NQR_line_MHz": 0.193}, "H8": {"Vzz_1e21_V_per_m2": 3.27, "asymmetry": 0.16, "isotope": "2H", "quadrupole_coupling_size_MHz": 0.226, "highest_NQR_line_MHz": 0.178}, "H9": {"Vzz_1e21_V_per_m2": 2.91, "asymmetry": 0.25, "isotope": "2H", "quadrupole_coupling_size_MHz": 0.201, "highest_NQR_line_MHz": 0.163}, "H10": {"Vzz_1e21_V_per_m2": 3.02, "asymmetry": 0.21, "isotope": "2H", "quadrupole_coupling_size_MHz": 0.209, "highest_NQR_line_MHz": 0.167}, "H11": {"Vzz_1e21_V_per_m2": 2.83, "asymmetry": 0.26, "isotope": "2H", "quadrupole_coupling_size_MHz": 0.195, "highest_NQR_line_MHz": 0.159}, "H12": {"Vzz_1e21_V_per_m2": 3.67, "asymmetry": 0.17, "isotope": "2H", "quadrupole_coupling_size_MHz": 0.254, "highest_NQR_line_MHz": 0.201}, "H13": {"Vzz_1e21_V_per_m2": 3.47, "asymmetry": 0.19, "isotope": "2H", "quadrupole_coupling_size_MHz": 0.24, "highest_NQR_line_MHz": 0.191}, "H14": {"Vzz_1e21_V_per_m2": 3.47, "asymmetry": 0.18, "isotope": "2H", "quadrupole_coupling_size_MHz": 0.24, "highest_NQR_line_MHz": 0.191}, "N1": {"Vzz_1e21_V_per_m2": -8.27, "asymmetry": 0.43, "Vzz_axis": "at 89° to the line to its nearest atom, an H", "isotope": "14N", "quadrupole_coupling_size_MHz": 4.09, "highest_NQR_line_MHz": 3.51}, "N2": {"Vzz_1e21_V_per_m2": -11.6, "asymmetry": 0.52, "Vzz_axis": "at 86° to the line to its nearest atom, an H", "isotope": "14N", "quadrupole_coupling_size_MHz": 5.73, "highest_NQR_line_MHz": 5.04}, "N3": {"Vzz_1e21_V_per_m2": -11.4, "asymmetry": 0.85, "Vzz_axis": "at 63° to the line to its nearest atom, an H", "isotope": "14N", "quadrupole_coupling_size_MHz": 5.65, "highest_NQR_line_MHz": 5.43}, "N4": {"Vzz_1e21_V_per_m2": -6.97, "asymmetry": 0.8, "Vzz_axis": "at 41° to its shortest bond (to C)", "isotope": "14N", "quadrupole_coupling_size_MHz": 3.45, "highest_NQR_line_MHz": 3.27}, "N5": {"Vzz_1e21_V_per_m2": 10.5, "asymmetry": 0.29, "Vzz_axis": "at 15° to its shortest bond (to N)", "isotope": "14N", "quadrupole_coupling_size_MHz": 5.2, "highest_NQR_line_MHz": 4.27}, "N6": {"Vzz_1e21_V_per_m2": -8.04, "asymmetry": 0.39, "Vzz_axis": "at 88° to the line to its nearest atom, an H", "isotope": "14N", "quadrupole_coupling_size_MHz": 3.97, "highest_NQR_line_MHz": 3.37}, "N7": {"Vzz_1e21_V_per_m2": -6.89, "asymmetry": 0.75, "Vzz_axis": "at 42° to its shortest bond (to C)", "isotope": "14N", "quadrupole_coupling_size_MHz": 3.4, "highest_NQR_line_MHz": 3.19}, "N8": {"Vzz_1e21_V_per_m2": 1.61, "asymmetry": 0.34, "Vzz_axis": "at 54° to its shortest bond (to N)", "isotope": "14N", "quadrupole_coupling_size_MHz": 0.798, "highest_NQR_line_MHz": 0.667}, "N9": {"Vzz_1e21_V_per_m2": -7.56, "asymmetry": 0.43, "Vzz_axis": "at 90° to the line to its nearest atom, an H", "isotope": "14N", "quadrupole_coupling_size_MHz": 3.74, "highest_NQR_line_MHz": 3.21}, "N10": {"Vzz_1e21_V_per_m2": -8.29, "asymmetry": 0.64, "Vzz_axis": "at 52° to its shortest bond (to N)", "isotope": "14N", "quadrupole_coupling_size_MHz": 4.1, "highest_NQR_line_MHz": 3.73}, "N11": {"Vzz_1e21_V_per_m2": -8.14, "asymmetry": 0.69, "Vzz_axis": "at 52° to its shortest bond (to N)", "isotope": "14N", "quadrupole_coupling_size_MHz": 4.02, "highest_NQR_line_MHz": 3.71}, "N12": {"Vzz_1e21_V_per_m2": -11.3, "asymmetry": 0.52, "Vzz_axis": "at 90° to the line to its nearest atom, an H", "isotope": "14N", "quadrupole_coupling_size_MHz": 5.6, "highest_NQR_line_MHz": 4.93}, "N13": {"Vzz_1e21_V_per_m2": -6.94, "asymmetry": 0.83, "Vzz_axis": "at 41° to its shortest bond (to C)", "isotope": "14N", "quadrupole_coupling_size_MHz": 3.43, "highest_NQR_line_MHz": 3.28}, "N14": {"Vzz_1e21_V_per_m2": -9.0, "asymmetry": 0.52, "Vzz_axis": "at 52° to its shortest bond (to N)", "isotope": "14N", "quadrupole_coupling_size_MHz": 4.45, "highest_NQR_line_MHz": 3.91}, "N15": {"Vzz_1e21_V_per_m2": 5.09, "asymmetry": 0.1, "Vzz_axis": "at 86° to its shortest bond (to N)", "isotope": "14N", "quadrupole_coupling_size_MHz": 2.52, "highest_NQR_line_MHz": 1.95}, "N16": {"Vzz_1e21_V_per_m2": -8.38, "asymmetry": 0.4, "Vzz_axis": "at 89° to the line to its nearest atom, an H", "isotope": "14N", "quadrupole_coupling_size_MHz": 4.14, "highest_NQR_line_MHz": 3.52}, "N17": {"Vzz_1e21_V_per_m2": -8.64, "asymmetry": 0.59, "Vzz_axis": "at 52° to its shortest bond (to N)", "isotope": "14N", "quadrupole_coupling_size_MHz": 4.27, "highest_NQR_line_MHz": 3.83}, "N18": {"Vzz_1e21_V_per_m2": -12.2, "asymmetry": 0.75, "Vzz_axis": "at 64° to the line to its nearest atom, an H", "isotope": "14N", "quadrupole_coupling_size_MHz": 6.02, "highest_NQR_line_MHz": 5.64}, "N19": {"Vzz_1e21_V_per_m2": 5.08, "asymmetry": 0.08, "Vzz_axis": "at 90° to its shortest bond (to N)", "isotope": "14N", "quadrupole_coupling_size_MHz": 2.51, "highest_NQR_line_MHz": 1.93}, "N20": {"Vzz_1e21_V_per_m2": -7.13, "asymmetry": 0.75, "Vzz_axis": "at 41° to its shortest bond (to C)", "isotope": "14N", "quadrupole_coupling_size_MHz": 3.52, "highest_NQR_line_MHz": 3.3}, "N21": {"Vzz_1e21_V_per_m2": 1.48, "asymmetry": 0.44, "Vzz_axis": "at 56° to its shortest bond (to N)", "isotope": "14N", "quadrupole_coupling_size_MHz": 0.731, "highest_NQR_line_MHz": 0.629}, "N22": {"Vzz_1e21_V_per_m2": 10.5, "asymmetry": 0.3, "Vzz_axis": "at 18° to its shortest bond (to N)", "isotope": "14N", "quadrupole_coupling_size_MHz": 5.18, "highest_NQR_line_MHz": 4.27}}}, "ground_state": {"method": "r²SCAN+rVV10", "program": "dft", "energy_above_hull_meV_per_atom": 270, "magnetic_order": "none"}, "notes_on_the_results": {"notes": ["By Löwdin's projections, N18's p orbital along the axis of Vzz holds 1.79 electrons, and the two across it 1.17 each on average; N2's p orbital along the axis of Vzz holds 1.68 electrons, and the two across it 1.17 each on average; N3's p orbital along the axis of Vzz holds 1.77 electrons, and the two across it 1.18 each on average. These counts move charge from anions to cations, so they compare only between sites with like neighbours, and to about 0.03 electron. In our tests such counts followed large changes of a gradient, but not always those of about 10%.", "Where the asymmetry is near 1, Vzz's sign and axis say little.", "The remaining notes are on the crystal's structure and ground state.", "Its volume ends 6% smaller than in the measured structure from which it began. The calculation leaves out thermal and zero-point expansion."]}, "run_times": {"this_property": ["r²SCAN+rVV10 single point with electric field gradients (80 atoms, 4×4×4 k-mesh): 67 s on 16 vCPUs (Intel Xeon).", "r²SCAN+rVV10 single point (80 atoms, 4×4×4 k-mesh): 51 s on 16 vCPUs (AMD EPYC).", "Together these used 31 vCPU-minutes."]}}